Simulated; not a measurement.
{"material": "amorphous SiO₂/largely crystalline HfO₂ with an oxide layer of 75% P and 25% Ta", "family": "dipole layers between amorphous silica and largely crystalline hafnia", "design": {"dopant": "Ta", "codopant": "P", "share": 75}, "added_cations_1e14_per_cm2": {"P": 5.44, "Ta": 1.81}, "method": "Learned potentials made this structure. NEP89 quenched the two films, and PET-MAD relaxed them, and then, with every mass set to 25 u, melted the middle of the stack at 5000 K, held it at 3200 K for 4.5 ps, cooled it to 1400 K in 9 ps and then to 100 K, and relaxed it. r²SCAN at 500 eV (PAW, Γ point, dipole correction) then relaxed it for up to 12 steps, towards 0.12 eV/Å. Atoms tagged 0 stayed where the potentials put them, and those tagged 2 moved as one body. The undoped stacks' and crystalline oxides' values were calculated beforehand in the DFT code, with the same PAW files. A threshold shift is the vacuum step of a blank, which is the same stack with a layer of HfO₂, less this stack's. In trials with P alone, no chain of bonds joined the silica to the hafnia in 3 of 16 cells. The shift of such a cell is that of two separate faces with the oxide between them, and not of a bonded gate stack.", "check_against_measurements": "This method missed its check: for six elements, differences between mean shifts were 0.32 V off, where 0.25 was allowed and predicting no change gives 0.44. That supports a large change's direction, and not its size. The other quantities are unchecked.", "limits": "There is no silicon channel, gate metal or fixed charge, and the layer was put at the interface by hand. The potentials have no explicit long-range electrostatics. PET-MAD's energies favour large dipoles more than r²SCAN's do, so it probably exaggerates differences between layers. The slab's free faces can set its gap. The melt's height is fixed by an assumed volume for each oxide, which the added thickness mostly repeats.", "note": "This is one small glass. Its step scatters from glass to glass by 0.6 to 1.2 V, depending on the layer, so only the mean of many is a prediction. A state's shares are as the DFT code divides it among the atoms, and another division would give other shares.", "zero_of_the_shifts": "The blank only adds HfO₂ to HfO₂, which should shift nothing, yet its vacuum step lies 0.26 ± 0.05 V from that of the stack with no layer, for an unknown cause. So the zero of these shifts is unsure by about that much, and those from the blank were mostly more negative than the measured ones.", "r2SCAN": {"vacuum_step_hafnia_less_silica_eV": -0.296, "slab_gap_eV": 3.093, "highest_filled_state_shares": {"O": 0.93, "Si": 0.0, "Hf": 0.07, "P": 0.0, "Ta": 0.0}, "lowest_empty_state_shares": {"O": 0.34, "Si": 0.0, "Hf": 0.12, "P": 0.02, "Ta": 0.53}, "threshold_shift_V": -0.98, "largest_force_left_eV_per_angstrom": 1.013, "dopants": {"P": {"effective_coordination_number": 3.94, "oxygen_bond_angstrom": 1.532, "share_of_its_oxygens_on_Si": 0.13, "share_of_its_oxygens_on_Hf": 0.7}, "Ta": {"effective_coordination_number": 4.33, "oxygen_bond_angstrom": 1.899, "share_of_its_oxygens_on_Si": 0.11, "share_of_its_oxygens_on_Hf": 0.67}}, "Si_O_Si_bridges": 45, "oxygens_on_one_Si": 6, "O_O_bonds": 0}, "structure_from_the_learned_potentials": {"cell_angstrom": [10.5, 10.5, 30.0], "elements": "O O O O O O Si O Si Si Si O O O O O Si Si Si O O O O O O Si Si Si O O O Si O O O O Si O O O O Si O O O O Si Si O O Si Si O O Si O O O O O Si Si Si Si O O O Si O O O Si O O Hf O O Hf Hf Hf O O O Hf O O O O Hf O O O Hf O O Hf O O O O Hf O Hf O O Hf O O O O O O Hf Hf Hf O Hf Hf O O O Hf Hf O Hf O O O Hf O Hf O O O O O O O O Hf Hf O O Hf P O O O O O O O O P O P O P Ta O O O O O O P O O O P O Ta", "tags": "0100011001001011101011011001110111101000011011110111000011000001101010102222111211211221221221212221112212222111221111111222111212112121212222111111111111111111111111111111", "positions_angstrom": [[2.609, 7.785, 8.133], [6.173, 5.567, 11.092], [5.663, 5.964, 8.35], [4.306, 8.141, 6.184], [8.296, 1.01, 6.021], [7.05, 8.68, 11.623], [9.078, 2.505, 10.896], [8.242, 5.737, 7.345], [5.286, 4.387, 8.283], [0.691, 8.018, 11.867], [10.488, 8.053, 6.298], [6.395, 3.799, 7.274], [2.884, 0.404, 10.94], [2.153, 3.563, 5.564], [5.458, 3.637, 9.713], [0.781, 9.648, 9.555], [2.91, 1.774, 10.123], [8.825, 5.439, 5.858], [1.253, 8.149, 9.02], [3.838, 4.085, 7.621], [4.065, 1.54, 9.02], [3.105, 2.978, 11.196], [0.274, 1.742, 5.854], [7.575, 3.019, 11.1], [4.754, 7.791, 10.939], [6.728, 1.001, 6.351], [0.624, 3.317, 6.099], [4.865, 6.346, 11.685], [7.829, 6.992, 9.616], [9.407, 0.948, 10.624], [6.477, 1.127, 7.979], [5.32, 0.518, 8.954], [0.722, 7.227, 13.309], [5.7, 10.499, 10.446], [5.573, 3.6, 12.557], [6.797, 8.0, 7.368], [0.671, 3.441, 9.198], [1.538, 8.068, 5.78], [9.853, 0.628, 8.049], [2.889, 5.972, 6.109], [6.051, 10.086, 5.927], [2.319, 4.388, 11.401], [9.638, 3.362, 9.662], [4.785, 4.361, 5.204], [4.468, 9.667, 12.587], [1.488, 2.051, 9.411], [2.947, 10.235, 12.38], [9.82, 10.4, 9.456], [9.567, 6.902, 5.56], [1.389, 4.59, 10.09], [5.509, 9.176, 11.391], [8.249, 8.237, 10.589], [9.976, 4.324, 5.529], [4.895, 9.647, 8.249], [7.15, 6.618, 8.162], [6.222, 2.207, 5.367], [1.655, 9.259, 12.393], [1.344, 7.401, 10.487], [7.487, 4.775, 5.095], [0.604, 3.731, 7.653], [3.409, 4.463, 6.087], [5.507, 8.925, 6.93], [6.265, 3.812, 5.654], [6.231, 3.934, 11.128], [3.43, 5.546, 11.486], [0.049, 7.833, 7.95], [10.011, 2.732, 12.218], [2.859, 7.511, 6.549], [9.601, 8.168, 11.525], [9.984, 9.557, 5.949], [8.574, 9.379, 9.489], [9.77, 0.587, 6.442], [8.867, 3.608, 22.89], [1.874, 8.859, 22.897], [7.117, 10.272, 23.376], [3.617, 1.213, 24.905], [5.869, 5.154, 18.238], [8.769, 2.569, 20.924], [1.093, 5.354, 17.965], [5.369, 2.36, 24.478], [0.258, 5.084, 21.203], [0.452, 2.306, 20.554], [3.622, 8.904, 24.856], [0.436, 0.643, 19.478], [3.465, 4.902, 21.364], [1.87, 6.137, 23.088], [7.12, 6.463, 24.9], [5.577, 8.386, 19.155], [7.118, 5.022, 23.374], [1.869, 3.609, 22.893], [9.167, 8.232, 15.368], [5.372, 3.606, 22.892], [3.618, 10.272, 23.379], [6.959, 9.545, 17.335], [8.868, 8.857, 22.894], [7.636, 5.71, 19.306], [0.12, 6.463, 24.902], [5.367, 0.885, 23.09], [7.119, 1.214, 24.9], [4.159, 2.704, 14.566], [8.909, 9.623, 16.836], [6.949, 9.744, 21.277], [8.868, 2.36, 24.476], [3.62, 3.654, 24.85], [3.907, 7.53, 20.952], [1.871, 7.608, 24.48], [1.869, 0.886, 23.089], [0.118, 1.214, 24.903], [3.621, 6.461, 24.901], [8.948, 0.778, 19.945], [2.061, 9.705, 19.043], [3.775, 2.203, 20.481], [0.119, 10.274, 23.378], [3.619, 5.022, 23.374], [8.853, 9.203, 20.625], [1.832, 2.427, 15.258], [2.353, 3.507, 20.744], [4.995, 4.56, 14.187], [10.396, 3.735, 17.274], [0.364, 9.995, 21.166], [8.38, 3.932, 19.654], [5.37, 7.609, 24.476], [1.869, 2.36, 24.478], [0.118, 8.905, 24.854], [5.856, 7.734, 21.08], [3.692, 10.149, 21.3], [5.594, 0.39, 18.92], [8.869, 0.884, 23.088], [2.373, 8.667, 20.826], [5.367, 8.857, 22.891], [2.458, 9.897, 17.073], [6.909, 2.056, 21.206], [5.37, 6.134, 23.086], [9.736, 9.405, 18.591], [7.116, 8.905, 24.85], [6.72, 5.842, 21.077], [7.119, 3.656, 24.852], [7.852, 7.683, 19.923], [0.116, 3.656, 24.849], [0.119, 5.024, 23.375], [8.87, 7.609, 24.479], [8.87, 6.136, 23.088], [2.025, 3.976, 18.855], [5.276, 1.06, 20.794], [3.498, 6.63, 16.203], [6.258, 4.851, 15.719], [3.417, 5.458, 15.234], [1.121, 1.122, 17.492], [0.772, 9.347, 16.098], [2.695, 0.894, 13.517], [4.417, 9.402, 17.299], [3.447, 0.682, 15.865], [10.18, 3.349, 14.546], [10.325, 3.978, 13.131], [10.238, 7.579, 21.129], [6.209, 5.83, 16.911], [9.465, 5.134, 12.888], [0.19, 6.369, 20.372], [0.123, 2.317, 16.197], [9.859, 6.03, 19.077], [1.544, 6.727, 19.715], [7.518, 6.534, 17.207], [2.798, 7.911, 15.685], [1.383, 4.258, 12.778], [0.535, 6.214, 16.142], [5.649, 9.545, 18.179], [5.064, 6.892, 16.481], [9.226, 1.018, 16.257], [2.885, 6.272, 17.535], [3.083, 1.688, 14.8], [5.067, 6.327, 13.285], [0.43, 7.7, 15.127]]}, "structure_after_r2SCAN": {"cell_angstrom": [10.5, 10.5, 30.0], "elements": "O O O O O O Si O Si Si Si O O O O O Si Si Si O O O O O O Si Si Si O O O Si O O O O Si O O O O Si O O O O Si Si O O Si Si O O Si O O O O O Si Si Si Si O O O Si O O O Si O O Hf O O Hf Hf Hf O O O Hf O O O O Hf O O O Hf O O Hf O O O O Hf O Hf O O Hf O O O O O O Hf Hf Hf O Hf Hf O O O Hf Hf O Hf O O O Hf O Hf O O O O O O O O Hf Hf O O Hf P O O O O O O O O P O P O P Ta O O O O O O P O O O P O Ta", "tags": "0100011001001011101011011001110111101000011011110111000011000001101010102222111211211221221221212221112212222111221111111222111212112121212222111111111111111111111111111111", "positions_angstrom": [[2.609, 7.785, 8.133], [6.261, 5.368, 11.188], [5.663, 5.964, 8.35], [4.306, 8.141, 6.184], [8.296, 1.01, 6.021], [7.121, 8.646, 11.704], [9.119, 2.484, 10.889], [8.242, 5.737, 7.345], [5.286, 4.387, 8.283], [0.754, 7.851, 11.839], [10.488, 8.053, 6.298], [6.395, 3.799, 7.274], [2.858, 0.269, 10.892], [2.153, 3.563, 5.564], [5.427, 3.598, 9.676], [0.83, 9.63, 9.529], [2.928, 1.654, 10.11], [8.825, 5.439, 5.858], [1.26, 8.129, 9.001], [3.838, 4.085, 7.621], [4.126, 1.479, 9.059], [3.138, 2.831, 11.191], [0.274, 1.742, 5.854], [7.579, 2.864, 10.946], [4.877, 7.597, 11.182], [6.728, 1.001, 6.351], [0.624, 3.317, 6.099], [4.956, 6.113, 11.86], [7.809, 7.011, 9.622], [9.634, 0.957, 10.691], [6.477, 1.127, 7.979], [5.377, 0.464, 8.994], [0.938, 6.866, 13.104], [5.738, 10.356, 10.46], [5.571, 3.23, 12.433], [6.797, 8.0, 7.368], [0.738, 3.4, 9.19], [1.538, 8.068, 5.78], [9.853, 0.628, 8.049], [2.889, 5.972, 6.109], [6.051, 10.086, 5.927], [2.404, 4.245, 11.44], [9.71, 3.316, 9.662], [4.785, 4.361, 5.204], [4.45, 9.602, 12.582], [1.548, 1.998, 9.338], [2.916, 10.122, 12.348], [9.89, 10.401, 9.468], [9.567, 6.902, 5.56], [1.439, 4.495, 10.163], [5.554, 9.064, 11.471], [8.289, 8.208, 10.634], [9.976, 4.324, 5.529], [4.895, 9.647, 8.249], [7.15, 6.618, 8.162], [6.222, 2.207, 5.367], [1.638, 9.133, 12.379], [1.368, 7.329, 10.414], [7.487, 4.775, 5.095], [0.604, 3.731, 7.653], [3.409, 4.463, 6.087], [5.507, 8.925, 6.93], [6.265, 3.812, 5.654], [6.23, 3.747, 11.079], [3.504, 5.403, 11.524], [0.049, 7.833, 7.95], [9.834, 2.982, 12.265], [2.859, 7.511, 6.549], [9.647, 8.01, 11.54], [9.984, 9.557, 5.949], [8.624, 9.409, 9.599], [9.77, 0.587, 6.442], [9.162, 2.71, 22.79], [2.169, 7.961, 22.797], [7.412, 9.374, 23.276], [3.912, 0.315, 24.804], [6.222, 4.271, 18.092], [9.088, 1.673, 20.847], [1.437, 4.621, 17.899], [5.664, 1.462, 24.378], [0.565, 4.187, 21.102], [0.772, 1.404, 20.425], [3.918, 8.006, 24.756], [0.728, -0.27, 19.37], [3.759, 4.031, 21.265], [2.165, 5.239, 22.988], [7.415, 5.565, 24.8], [5.844, 7.668, 19.016], [7.414, 4.124, 23.274], [2.165, 2.711, 22.793], [9.207, 7.42, 15.252], [5.667, 2.708, 22.791], [3.913, 9.374, 23.279], [7.247, 8.821, 17.215], [9.164, 7.959, 22.794], [7.94, 4.831, 19.231], [0.416, 5.565, 24.802], [5.663, -0.013, 22.99], [7.414, 0.316, 24.8], [4.532, 2.021, 14.618], [9.193, 8.844, 16.717], [7.247, 8.876, 21.183], [9.163, 1.462, 24.375], [3.915, 2.757, 24.75], [4.203, 6.667, 20.808], [2.166, 6.71, 24.38], [2.164, -0.011, 22.989], [0.414, 0.317, 24.802], [3.916, 5.563, 24.8], [9.259, -0.11, 19.865], [2.34, 8.796, 18.862], [4.043, 1.348, 20.375], [0.414, 9.376, 23.278], [3.914, 4.124, 23.274], [9.128, 8.321, 20.513], [2.285, 2.003, 15.613], [2.639, 2.669, 20.623], [5.186, 3.982, 14.216], [10.602, 2.922, 17.278], [0.684, 9.062, 21.033], [8.672, 3.062, 19.617], [5.665, 6.711, 24.376], [2.164, 1.462, 24.378], [0.413, 8.007, 24.753], [6.134, 6.918, 20.934], [4.004, 9.289, 21.186], [5.988, -0.325, 18.866], [9.164, -0.014, 22.988], [2.689, 7.828, 20.691], [5.662, 7.959, 22.791], [2.713, 9.012, 16.88], [7.241, 1.182, 21.166], [5.665, 5.236, 22.985], [10.006, 8.549, 18.457], [7.412, 8.008, 24.75], [6.999, 5.013, 20.958], [7.414, 2.758, 24.752], [8.111, 6.836, 19.783], [0.411, 2.758, 24.749], [0.414, 4.126, 23.275], [9.165, 6.711, 24.379], [9.165, 5.238, 22.988], [2.335, 3.191, 18.722], [5.567, 0.254, 20.744], [3.836, 5.962, 16.261], [6.625, 4.167, 15.564], [3.678, 4.732, 15.362], [1.394, 0.239, 17.372], [0.951, 8.33, 15.942], [2.634, 0.818, 13.447], [4.711, 8.841, 17.199], [3.497, -0.139, 15.528], [10.617, 2.583, 14.475], [10.587, 3.668, 13.429], [10.419, 6.653, 21.079], [6.573, 5.058, 16.833], [9.924, 4.924, 13.883], [0.445, 5.495, 20.313], [0.444, 1.55, 16.208], [10.156, 5.156, 19.0], [1.794, 5.91, 19.688], [7.878, 5.739, 17.15], [3.268, 7.243, 15.677], [1.527, 4.001, 12.841], [0.863, 5.41, 16.092], [5.954, 8.858, 18.08], [5.421, 6.136, 16.495], [9.549, 0.238, 16.122], [3.193, 5.691, 17.596], [3.302, 1.173, 14.83], [5.161, 5.838, 13.429], [0.397, 6.754, 14.945]]}, "run_times": ["melt and quench of 2 cells with the learned potential PET-MAD, 64 runs (172 atoms): 2,113 to 5,304 s each on 4 vCPUs (AMD EPYC, Intel Xeon).", "r²SCAN relaxation, 128 runs (172 atoms): 117 to 1,075 s each on 16 vCPUs (AMD EPYC, Intel Xeon).", "HSE06 single point, 4 runs (172 atoms): 440 to 732 s each on 16 vCPUs (AMD EPYC, Intel Xeon)."]}